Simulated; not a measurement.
{"formula": "In4Sb3P", "space_group": "Pmm2", "property": "plasma frequency and Fermi velocity", "method": {"name": "r²SCAN+rVV10", "program": "The DFT code and BoltzTraP2 26.3.1", "known_error": "In our tests on 28 metals, its plasma frequencies missed the measured ones by 13% in the median and were mostly too high, most of all in the magnets Fe and FeSn, at 1.7 and 2.6 times the measured."}, "caution": "Some of these results are doubtful; see the notes after them.", "values": {"plasma_frequency_eV": null, "rms_fermi_velocity_1e5_m_per_s": null, "resistivity_times_mean_free_path_1e-16_ohm_m2": null}, "structure": {"cell": {"a": 4.493, "b": 9.01, "c": 6.352}, "sites": [["In", "1a", 0, 0, 0], ["In", "1b", 0, 0.5, 0.047], ["In", "2h", 0.5, 0.2686, 0.4993], ["Sb", "1c", 0.5, 0, 0.264], ["Sb", "2g", 0, 0.261, 0.7627], ["P", "1d", 0.5, 0.5, 0.2613]], "relaxed_in": "r²SCAN+rVV10", "starting_structure": "a calculated one, made by putting other elements into a structure from the Materials Project or the Crystallography Open Database and relaxing it with the learned potential PET-OMat"}, "ground_state": {"method": "r²SCAN+rVV10", "program": "dft", "energy_above_hull_meV_per_atom": 25, "magnetic_order": "none"}, "notes_on_the_results": {"notes": ["BoltzTraP2 interpolated the bands from 966 irreducible k-points. The sums over the Fermi surface are at 300 K, without spin–orbit coupling. The plasma frequency is Drude's, unscreened. All electrons are taken to have one mean free path λ, which isn't calculated. Correlations that make electrons heavier are left out. The figures below failed a check, so they are only a guide, and aren't given as values.", "The plasma frequency is 0.17 eV along a, 0.14 along c and 0.14 along b, with a root mean square of 0.15. The root-mean-square velocity is 5.70 × 10⁵ m/s.", "The resistivity times λ is 11000 × 10⁻¹⁶ Ω m² along a, 18000 along c and 24000 along b, with a harmonic mean of 16000. A product of over 999 isn't given as a value, since it is only rough, and the k-mesh's noise can make it far too low.", "With under 0.02 states per eV and atom at the Fermi level the sums are unsure, since the k-meshes may miss or misjudge such small pockets of carriers. The valence and conduction bands overlap by next to nothing, if at all, so the number of carriers depends strongly on the temperature.", "A plasma frequency under 0.2 eV may be mostly the k-mesh's noise.", "The remaining notes are on the crystal's structure and ground state.", "The ground state's bands, in r²SCAN+rVV10, touch or overlap only slightly, and that functional can close a real gap."]}, "run_times": {"this_property": ["r²SCAN+rVV10 single point with band energies, 7 runs (8 atoms, 180 k-points): from 11 s (bands at 66 k-points) to 38 s (bands at 966 k-points) on 16 vCPUs, summing to 2.5 min.", "BoltzTraP2, band interpolation and Boltzmann transport, 4 runs (8 atoms, 4 bands): from 2 s (66 irreducible k-points) to 6 s (966 irreducible k-points) on 4 vCPUs (Intel Xeon), summing to 15 s.", "Together these used 40 vCPU-minutes."]}}